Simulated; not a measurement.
{"formula": "Ti2(PO4)3", "space_group": "R-3c", "property": "surface energy and work function", "of": {"face": "(0 1 -1 2)", "termination": "O, with PO2 at 1.26 Å beneath it as cut"}, "method": {"name": "r²SCAN on a slab", "program": "dft", "known_error": "In our r²SCAN tests on four faces of Fe and Ni, work functions were 0.25 to 1.0 eV too low, and Fe's mean surface energy matched measurement; other magnets' are untested."}, "notes": ["The slab was started in the crystal's magnetic order, and no other was tried at the face.", "The surface stress is rough: in our test on one face of a metal, it went from 0.8 to 1.9 N/m with the mesh and the thickness.", "The cut parts a slightly buckled plane of atoms, and a face that ends in the whole plane can have very different values.", "The cut breaks 5.3 Ti–O (1.91 Å) bonds per nm², for the two new faces together.", "The slab is bare and stoichiometric. A learned potential (PET-OMat) chose its cut and starting positions, from which r²SCAN relaxed it. A reconstruction may have been missed, and no other thickness was tried.", "The remaining notes are on the crystal's structure and ground state.", "r²SCAN can give a metal moments that are too large, or that the real one lacks, and can choose the wrong order."], "caution": "Some of these results are doubtful; see the notes after them.", "values": {"surface_energy_J_per_m2": 0.38, "work_function_eV": null, "tensile_surface_stress_averaged_over_directions_N_per_m": 0.9, "outer_atoms_move_out_from_slab_middle_A": {"O": -0.06}}, "structure": {"cell": {"a": 8.575, "c": 21.917}, "sites": [["Ti", "12c", 0, 0, 0.1409], ["P", "18e", 0.2816, 0, 0.25], ["O", "36f", 0.0312, 0.1964, 0.1937], ["O", "36f", 0.0314, 0.1989, 0.9076]], "relaxed_in": "r²SCAN", "starting_structure": "a calculated one from the Materials Project", "slab": {"atoms": 68, "thickness_A": 12.3, "surface_cell": {"a": 8.57, "b": 8.82, "gamma": 90.0}}}, "ground_state": {"method": "r²SCAN", "program": "dft", "energy_above_hull_meV_per_atom": 55, "magnetic_order": "ferromagnetic", "kind_of_order_is_decided_in_this_method": false}, "notes_on_the_results": {"notes": ["The crystal has next to no gap, but the slab has one of 0.99 eV, and its Fermi level is taken at the middle of that. So its levels are unreliable, and aren't given as values.", "By its gap, even the slab's middle seems to have lost the crystal's carriers. So the surface energy and stress may depend on the slab's thickness, and needn't be a thick crystal's.", "The atoms of so soft a crystal can stay where the learned potential left them, with forces under the limit, so the outer atoms' moves are unsure.", "The remaining notes are on the crystal's structure and ground state.", "The magnetic order is undecided, since the lowest states are too close to rank with confidence.", "The ground state's Fermi level lies about 0.2 eV below a gap of about 3.1 eV, with 2 holes between them for every 34 atoms. The crystal's carriers and moments are those of holes in its anions' p bands. A functional without exact exchange spreads such holes too far, and so can a hybrid on the same symmetric structure. A real crystal would probably trap them, on single anions or in bonds between two, and not be a magnetic metal."]}, "run_times": {"this_property": ["The learned potential PET-OMat, first guess at the structure, which DFT may not use (34 atoms): 10 s on 4 vCPUs (AMD EPYC).", "The learned potential PET-OMat, screening and relaxations of candidate slabs, 5 runs: from 11 s (at most 96 atoms) to 21 min (at most 200 atoms, 10 faces) on 16 vCPUs (Intel Xeon), summing to 32 min.", "r²SCAN relaxation in a fixed cell, 3 runs (spin-polarised, cell with vacuum): from 3.7 min (68 atoms, 25 k-points, 9 steps) to 9.6 min (68 atoms, 25 k-points, 10 steps) on 16 vCPUs (Intel Xeon), summing to 19 min.", "r²SCAN single point, 6 runs (spin-polarised): from 3.6 min (68 atoms, 49 k-points, cell with vacuum) to 11 min (34 atoms, 560 k-points) on 16 vCPUs (Intel Xeon), summing to 44 min.", "r²SCAN single point with band energies, 3 runs (spin-polarised, cell with vacuum): from 89 s (68 atoms, 49 k-points, bands at 16 k-points) to 8.2 min (102 atoms, 35 k-points, bands at 17 k-points) on 16 vCPUs, summing to 12 min.", "Together these used 28 vCPU-hours.", "These runs were for 3 cuts of its faces together."]}}